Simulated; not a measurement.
{"formula": "C7H13Cl2Mo2NO6", "space_group": "P-1", "property": "refractive index and optical absorption", "method": {"name": "r²SCAN+rVV10 by independent particles, moved to HSE06's gap, without excitons, local fields, phonons or spin–orbit coupling", "program": "dft", "known_error": "In our tests on three crystals of molecules or rare-gas atoms the refractive index was 6 to 9% too high, partly because their relaxed cells are denser than the measured ones."}, "notes": ["The onsets rest on HSE06's gap, which is too narrow in such crystals, and leave out excitons, which lower a real edge and so take back much of that error, or reverse it. In our two tests, that gap lay 0.3 and 0.4 eV above the measured edge of absorption.", "Coordinates of k are in the reciprocal axes of the conventional cell.", "The remaining notes are on the crystal's structure and ground state.", "In a crystal of molecules, the gap in r²SCAN+rVV10 was typically 35 to 45% narrower than by G₀W₀ in our tests."], "structure": {"cell": {"a": 8.961, "b": 9.145, "c": 9.57, "alpha": 109.35, "beta": 111.19, "gamma": 97.86}, "sites": [["N", "2i", 0.1176, 0.368, 0.3565], ["H", "2i", 0.0398, 0.5388, 0.7833], ["H", "2i", 0.0396, 0.3509, 0.4109], ["H", "2i", 0.1172, 0.1062, 0.9804], ["H", "2i", 0.132, 0.9047, 0.9265], ["H", "2i", 0.157, 0.5156, 0.0933], ["H", "2i", 0.274, 0.2703, 0.4921], ["H", "2i", 0.3114, 0.067, 0.9974], ["H", "2i", 0.309, 0.7669, 0.0709], ["H", "2i", 0.3489, 0.9613, 0.2253], ["H", "2i", 0.4227, 0.4395, 0.1783], ["H", "2i", 0.4047, 0.1825, 0.8362], ["H", "2i", 0.4096, 0.8072, 0.2857], ["H", "2i", 0.4817, 0.3101, 0.3764], ["Mo", "2i", 0.0148, 0.1575, 0.6656], ["Mo", "2i", 0.2378, 0.8828, 0.5971], ["C", "2i", 0.0783, 0.4337, 0.2467], ["C", "2i", 0.1754, 0.0216, 0.9252], ["C", "2i", 0.1877, 0.4618, 0.1811], ["C", "2i", 0.2578, 0.3236, 0.404], ["C", "2i", 0.3352, 0.419, 0.2287], ["C", "2i", 0.3694, 0.3471, 0.3396], ["C", "2i", 0.3949, 0.8568, 0.1941], ["O", "2i", 0.0295, 0.7111, 0.4592], ["O", "2i", 0.0589, 0.7856, 0.1926], ["O", "2i", 0.1307, 0.002, 0.7599], ["O", "2i", 0.1512, 0.0426, 0.5189], ["O", "2i", 0.3776, 0.84, 0.5219], ["O", "2i", 0.4466, 0.0883, 0.806], ["Cl", "2i", 0.2882, 0.3637, 0.8332], ["Cl", "2i", 0.2981, 0.7254, 0.759]], "relaxed_in": "r²SCAN+rVV10", "starting_structure": "a measured one from the Crystallography Open Database"}, "values": {"refractive_index_at_long_wavelengths": 1.88, "electronic_permittivity": 3.54, "refractive_index_at_589_nm": 1.94, "refractive_index_at_589_nm_by_polarisation": {"nearly perpendicular to the ac plane": 1.76, "at 32° from a": 1.94, "at 53° from c": 2.12}, "birefringence_at_long_wavelengths": 0.281, "birefringence_at_589_nm": 0.351, "abbe_number": 17, "onset_of_direct_absorption_at_1_per_μm_eV": 3.38, "onset_above_band_gap_eV": 0.05, "onset_of_direct_absorption_at_10_per_μm_eV": 3.87, "direct_absorption_at_589_nm_per_μm": 0, "efficiency_of_an_ideal_solar_cell_0.5_μm_thick_by_direct_absorption_percent": 1.7}, "ground_state": {"method": "r²SCAN+rVV10", "program": "dft", "energy_above_hull_meV_per_atom": 160, "magnetic_order": "none"}, "notes_on_the_results": {"notes": ["Every transition is moved up by 1.01 eV, which makes the least direct gap 3.35 eV, as in HSE06. That is also its band gap, to within 0.02 eV.", "The transition across r²SCAN+rVV10's least direct gap, at the zone-boundary point k = (0, 0.5, −0.5), is forbidden or nearly so: its Kane energy 2|p|²/m is under 0.01 eV. The first transition at that point whose mean Kane energy is 1 eV or more lies 0.69 eV higher.", "Some polarisation reaches 1 per μm at 3.36 eV, and at 4.68 eV all of them do, a spread of 1.32 eV. The first polarisation lies at 49° from a and the last at 21° from b, 55° apart.", "Up to 10 eV, the mean ε₂, smoothed by 0.1 eV, has 5 peaks, of which the lowest in energy and the most prominent are 2.9 at 4.0 eV, 3.7 at 5.7 eV, 3.5 at 6.6 eV and 3.3 at 7.8 eV."]}, "run_times": {"this_property": ["HSE06 single point with band energies (62 atoms, 18 k-points, bands at 6 k-points): 44 s on 32 vCPUs (Intel Xeon).", "r²SCAN+rVV10 single point with independent-particle optics (62 atoms, 36 k-points, 300 bands, k·p interpolation between the k-points): 73 s on 16 vCPUs (Intel Xeon).", "r²SCAN+rVV10 single point with independent-particle optics (62 atoms, 36 k-points, 1 k-point for the optics, 102 empty bands): 61 s on 16 vCPUs (Intel Xeon).", "Together these used 59 vCPU-minutes."]}}